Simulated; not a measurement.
{"formula": "Sc6MnCo2", "space_group": "Immm", "property": "electric field gradients and quadrupole couplings", "method": {"name": "r²SCAN", "program": "dft", "known_error": "In our tests on 74 crystals, none a known magnet or with a U, 83 quadrupole couplings lay typically 10% from the measured ones, but small ones can be far off, and in four salts with nearly degenerate d orbitals Fe's Mössbauer splittings were mostly 1.6 to 3 times too large."}, "notes": ["The gradients are for atoms at rest. Vzz is the tensor's principal value of largest size. A coupling is the size of eQVzz/h, for the isotope's tabulated quadrupole moment Q (Stone, IAEA, INDC(NDS)-0833, 2021). A site's number counts its element's sites in the structure's order.", "The gradients are those of the magnetic state, whose order, uneven filling of the orbitals or slight distortion can give a site a gradient or an asymmetry that the structure's symmetry forbids. Where it makes a site's atoms differ, the largest is given. An NQR line leaves out the hyperfine field of that order, which would split it.", "The remaining notes are on the crystal's structure and ground state.", "r²SCAN puts the magnetic metals Cr, Fe and Co too low in energy beside many of their compounds, so one that has been made can seem unstable, most of all where that element is among its competing phases.", "r²SCAN can give a metal moments that are too large, or that the real one lacks, and can choose the wrong order."], "caution": "Some of these results are doubtful; see the notes after them.", "values": {"sites": {"Sc1": {"Vzz_1e21_V_per_m2": 0.99, "asymmetry": 0.94, "Vzz_axis": "at 74° to its shortest bond (to Co)", "isotope": "45Sc", "quadrupole_coupling_size_MHz": 5.28, "highest_NQR_line_MHz": 1.03}, "Sc2": {"Vzz_1e21_V_per_m2": 2.03, "asymmetry": 0.98, "isotope": "45Sc", "quadrupole_coupling_size_MHz": 10.8, "highest_NQR_line_MHz": 2.07}, "Sc3": {"Vzz_1e21_V_per_m2": -3.38, "asymmetry": 0.58, "Vzz_axis": "at 14° to its shortest bond (to Co)", "isotope": "45Sc", "quadrupole_coupling_size_MHz": 18.0, "highest_NQR_line_MHz": 3.72}, "Mn1": {"Vzz_1e21_V_per_m2": -4.09, "asymmetry": 0.83, "isotope": "55Mn", "quadrupole_coupling_size_MHz": 32.7, "highest_NQR_line_MHz": 8.88}, "Mn2": {"Vzz_1e21_V_per_m2": -1.31, "asymmetry": 0.17, "isotope": "55Mn", "quadrupole_coupling_size_MHz": 10.5, "highest_NQR_line_MHz": 3.13}, "Co1": {"Vzz_1e21_V_per_m2": 5.38, "asymmetry": 0.34, "isotope": "59Co", "quadrupole_coupling_size_MHz": 54.7, "highest_NQR_line_MHz": 11.6}, "Co2": {"Vzz_1e21_V_per_m2": -4.42, "asymmetry": 0.65, "isotope": "59Co", "quadrupole_coupling_size_MHz": 44.9, "highest_NQR_line_MHz": 9.18}}}, "structure": {"cell": {"a": 8.879, "b": 8.65, "c": 9.284}, "sites": [["Sc", "8l", 0, 0.3115, 0.3257], ["Sc", "8m", 0.1971, 0, 0.2436], ["Sc", "8n", 0.1832, 0.2822, 0], ["Mn", "2a", 0, 0, 0], ["Mn", "2c", 0.5, 0.5, 0], ["Co", "4e", 0.3162, 0, 0], ["Co", "4j", 0.5, 0, 0.3817]], "relaxed_in": "r²SCAN", "starting_structure": "a calculated one from the Alexandria database"}, "ground_state": {"method": "r²SCAN", "program": "dft", "energy_above_hull_meV_per_atom": 46, "magnetic_order": "antiferromagnetic"}, "notes_on_the_results": {"notes": ["At Mn1, Mn2, Co1 and Co2, a coarser mesh of k-points may change the gradient by up to a quarter, or by 0.04 × 10²¹ V/m² where it is small.", "Where the asymmetry is near 1, Vzz's sign and axis say little."]}, "run_times": {"this_property": ["r²SCAN single point with electric field gradients, 2 runs (36 atoms, spin-polarised): 5.1 min (96 k-points) and 7.8 min (150 k-points) on 16 vCPUs (Intel Xeon)."]}}